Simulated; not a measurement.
{"formula": "NbAs", "space_group": "I4_1md", "property": "dilute substitutional solute", "of": {"solute": "Zn"}, "method": {"name": "r²SCAN supercell, relaxed in a fixed cell and corrected for its strain", "program": "our DFT code", "known_error": "In pure non-magnetic metals, plain r²SCAN missed 22 measured heats of solution by 0.13 eV on average and up to 0.5, 32 changes of volume by 0.6 Å³ and up to 3.8, with transition metals' the worst, and 18 bindings with a vacancy by 0.07 eV and up to 0.2, and all three heats at saturation were 0.3 to 0.7 eV too high; no compound was checked."}, "notes": ["One atom of Zn took the place of one of As or Nb in a supercell of 48 atoms that repeats every 9.8 Å, and the atoms were relaxed in the fixed cell. Each of two unlike sites was calculated.", "No site between the atoms was calculated. Each relaxation kept its starting symmetry, so a lower form with less would have been missed. Zero-point motion and the entropy of vibrations are left out."], "caution": "Some of these results are doubtful; see the notes after them.", "values": {"replaces": "As", "heat_of_solution_from_its_element_eV": 1.91, "chemical_potential_of_the_replaced_atom_for_that_heat_from_its_element_eV": -1.25, "heat_of_solution_at_saturation_eV": 2.09, "change_of_volume_Å3_per_solute_atom": 0.9}, "structure": {"cell": {"a": 3.458, "c": 11.763}, "sites": [["Nb", "4a", 0, 0, 0], ["As", "4a", 0, 0, 0.4178]], "relaxed_in": "r²SCAN", "starting_structure": "a measured one from the Crystallography Open Database"}, "ground_state": {"method": "r²SCAN", "program": "our DFT code", "energy_above_hull_meV_per_atom": 0, "magnetic_order": "none"}, "notes_on_the_results": {"notes": ["Its heat of solution on As is 1.91 eV, counted from hcp Zn (space group P6_3/mmc). That is for the growth of the host that favours the solute most, with a chemical potential, counted from the element at 0 K, of −1.25 eV for As, in equilibrium with solid Nb₂As (structure by analogy). It would be 1.99 eV on Nb, in the growth that favours each. So those differences aren't site preferences. In a growth in which the host is poorest in As, the Zn prefers the site of As to that of Nb by 1.09 eV. In a growth in which the host is poorest in Nb, the Zn prefers the site of Nb to that of As by 0.93 eV. At saturation the heat on As is 2.09 eV, with chemical potentials, counted from the elements at 0 K, of −0.18 eV for Zn and −1.25 eV for As, in equilibrium with solid Nb₂As (structure by analogy) and solid NbZn₂ from the Materials Project. That heat depends on how stable solid Nb₂As really is, for which only a predicted structure was used. The higher that is, the less dissolves.", "Relaxing moves the nearest atoms: 6 Nb by 0.05 Å outwards on average. By the cell's stress and the host's bulk modulus, each atom of Zn would swell the crystal by 0.9 Å³, or 5% of a mean atom's volume. No moment was put on the solute.", "Only the neutral solute was calculated. The host's bands only touch or overlap slightly, so the real crystal may have a gap, and a charged solute may then cost less.", "The remaining notes are on the crystal's structure and ground state.", "Only estimates put some other structures of this formula higher, so one may still be lower. They rest partly on a stored DFT result in ABINIT's r²SCAN, shifted by a fit to the scale of our DFT code's r²SCAN, and partly on a structure that a learned potential relaxed, and DFT didn't.", "The ground state's bands, in r²SCAN, touch or overlap only slightly, and that functional can close a real gap."]}, "run_times": {"this_property": ["Choice of a supercell: 3 s on 16 vCPUs (AMD EPYC).", "Our DFT code, r²SCAN single point, 7 runs: from 20 s (4 atoms, 2,304 k-points) to 2.5 min (48 atoms, 192 k-points) on 16 vCPUs (AMD EPYC), summing to 8.8 min.", "Our DFT code, r²SCAN relaxation in a fixed cell, 4 runs (48 atoms, 3×3×3 k-mesh): from 37 s (4 steps) to 50 s (5 steps) on 16 vCPUs (AMD EPYC), summing to 2.9 min.", "Together these used 3.1 vCPU-hours.", "Its runs, timed or not, include those on the perfect crystal, but not any shared ones behind its elements' energies and its competing phases."]}}